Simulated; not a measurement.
{"formula": "YFe4B", "space_group": "P6/mmm", "property": "magnetic ground state among collinear orders", "method": {"name": "r²SCAN", "program": "dft", "known_error": "On metals of V to Ni other than oxides and halides in our tests, it told rightly whether a magnet has a net moment or is an antiferromagnet in 82 of 96, made strong magnets' net moments 14% too large on average, and gave moments to 13 of 22 that have no magnetic order. Its competing phases and elements may have used any of our builds. Put on one zero, their energies agreed within 0.13 meV per atom in nine of ten, but about one magnetic run in fifty ended in another state."}, "notes": ["The moments are spins alone, and a site's is that within a sphere whose radius is about 0.4 of its atom's shortest bond.", "A label such as Y1 counts that element's sites, in the structure's order.", "Moments that are too large can reverse the polarisation's sign, as they do in iron.", "r²SCAN puts the magnetic metals Cr, Fe and Co too low in energy beside many of their compounds, so one that has been made can seem unstable, most of all where that element is among its competing phases.", "In our tests r²SCAN made most magnetic metals' net moments too large, a few by over half. A weak moment can be several times too large, and even a large one may not be real."], "caution": "Some of these results are doubtful; see the notes after them.", "structure": {"cell": {"a": 5.077, "c": 7.054}, "sites": [["Y", "1a", 0, 0, 0], ["Y", "1b", 0, 0, 0.5], ["Fe", "2c", "1/3", "2/3", 0], ["Fe", "6i", 0.5, 0, 0.2852], ["B", "2d", "1/3", "2/3", 0.5]], "relaxed_in": "r²SCAN", "starting_structure": "a calculated one from the Open Quantum Materials Database"}, "values": {"magnetic_order": "ferromagnetic", "kind_of_order_is_decided_in_this_method": true, "net_moment_μB_per_formula_unit": 8.39, "magnetisation_T": 1.24, "site_moments_μB": {"Y1": -0.31, "Y2": -0.29, "Fe1": 2.8, "Fe2": 2.25, "B": -0.2}, "spin_polarisation_at_fermi_level_percent": -6, "list_of_orders": [{"order": "parallel spins", "energy_meV_per_magnetic_atom": 0}, {"order": "spins opposed in none of the Fe1–Fe2 pairs at 2.49 Å, all of the Fe2–Fe2 pairs at 3.03 Å and none at 4.02 Å", "energy_meV_per_magnetic_atom": 24}, {"order": "spins opposed in half of the Fe1–Fe2 pairs at 2.49 Å, half of the Fe2–Fe2 pairs at 3.03 Å and all at 4.02 Å", "energy_meV_per_magnetic_atom": 140}, {"order": "spins opposed in all of the Fe1–Fe2 pairs at 2.49 Å, all of the Fe2–Fe2 pairs at 3.03 Å and none at 4.02 Å", "energy_meV_per_magnetic_atom": 283}]}, "ground_state": {"method": "r²SCAN", "program": "dft", "energy_above_hull_meV_per_atom": 22}, "notes_on_the_results": {"notes": ["By their coarse meshes of k-points, the list's energies can be several meV off.", "The polarisation is averaged over about 0.1 eV, and is negative since it favours the minority spin.", "The opposed moments on Y are too small to count in the order's name, and over 0.5 μB they would make it ferrimagnetic.", "This is the lowest state found from 19 collinear starts. The list's distances and energies, per Fe, are from rougher runs with fewer k-points, on the structure relaxed from parallel spins. With the two compared states relaxed and with the full k-points, the best other state lies 24 meV per Fe higher. The list leaves out further states, from +158 up."]}}